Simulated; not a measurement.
{"formula": "Sr2Zn5Sn3", "space_group": "P4mm", "property": "plasma frequency and Fermi velocity", "method": {"name": "r²SCAN", "program": "The DFT code and BoltzTraP2 26.3.1", "known_error": "In our tests on 28 metals, its plasma frequencies missed the measured ones by 13% in the median and were mostly too high, most of all in the magnets Fe and FeSn, at 1.7 and 2.6 times the measured."}, "notes": ["BoltzTraP2 interpolated the bands from 594 irreducible k-points. The sums over the Fermi surface are at 300 K, without spin–orbit coupling. The plasma frequency is Drude's, unscreened. All electrons are taken to have one mean free path λ, which isn't calculated. Correlations that make electrons heavier are left out."], "values": {"plasma_frequency_eV": 4.15, "rms_fermi_velocity_1e5_m_per_s": 7.72, "resistivity_times_mean_free_path_1e-16_ohm_m2": 23.5, "lowest_plasma_frequency_eV": 2.36, "highest_plasma_frequency_eV": 4.81, "resistivity_times_mean_free_path_along_best_axis_1e-16_ohm_m2": 18.0, "resistivity_times_mean_free_path_along_worst_axis_1e-16_ohm_m2": 61.6}, "structure": {"cell": {"a": 4.485, "c": 11.551}, "sites": [["Sr", "1a", 0, 0, 0], ["Sr", "1b", 0.5, 0.5, 0.4911], ["Zn", "1a", 0, 0, 0.3741], ["Zn", "2c", 0.5, 0, 0.2645], ["Zn", "2c", 0.5, 0, 0.7426], ["Sn", "1a", 0, 0, 0.6073], ["Sn", "1b", 0.5, 0.5, 0.1267], ["Sn", "1b", 0.5, 0.5, 0.876]], "relaxed_in": "r²SCAN", "starting_structure": "a guess, made by putting other elements into another crystal's structure, and relaxing or resizing it with learned potentials"}, "ground_state": {"method": "r²SCAN", "program": "dft", "energy_above_hull_meV_per_atom": 41, "magnetic_order": "none"}, "notes_on_the_results": {"notes": ["The plasma frequency is 4.81 eV in the ab plane and 2.36 along c, with a root mean square of 4.15. On their own k-mesh, these sums have 0.26 states per eV and atom at the Fermi level.", "The resistivity times λ is 18.0 × 10⁻¹⁶ Ω m² in the ab plane and 61.6 along c, with a harmonic mean of 23.5.", "The remaining notes are on the crystal's structure and ground state.", "Another structure of this formula, one from Alexandria in space group Ibam, lies 21 meV per atom below the crystal."]}, "run_times": {"this_property": ["r²SCAN single point with band energies (10 atoms, 196 k-points, bands at 45 k-points): 31 s on 4 vCPUs (Intel Xeon).", "r²SCAN single point with band energies, 6 runs (10 atoms, 196 k-points): from 9 s (bands at 234 k-points) to 60 s (bands at 320 k-points) on 16 vCPUs, summing to 2.7 min.", "BoltzTraP2, band interpolation and Boltzmann transport, 4 runs (10 atoms, 6 bands): from 5 s (234 irreducible k-points) to 9 s (594 irreducible k-points) on 4 vCPUs (AMD EPYC), summing to 28 s.", "Together these used 47 vCPU-minutes."]}}